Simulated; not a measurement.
{"formula": "CaLa2SnN", "space_group": "P4/mmm", "property": "relaxed structure and formation energy", "method": {"name": "r²SCAN+rVV10", "program": "dft", "known_error": "On compounds with a large volume per atom in our tests, it missed measured formation enthalpies by 0.06 eV per atom and volumes by 1.7% on average. Its competing phases and elements may have used one too. Put on one zero, their energies agreed within 0.13 meV per atom in nine of ten, but about one magnetic run in fifty ended in another state."}, "notes": ["A learned potential took the relaxation's first steps, and DFT finished it. No distortion of lower symmetry was looked for, except any that an order of spins or orbitals brings, so the crystal may be unstable against one.", "The values with spin–orbit coupling rest on a further run, with no atom moved. All the others leave it out.", "The hull is built from a list of measured and predicted phases of these elements, in the same method. Most of those were relaxed by a learned potential and then loosely by DFT, which in a few left the potential's cell as it was.", "The states at the Fermi level are averaged over about 0.1 eV.", "Our list of phases has no other structure of this formula, so none was compared."], "values": {"formation_energy_eV_per_atom": -1.178, "energy_above_hull_meV_per_atom": 11, "cohesive_energy_eV_per_atom": 4.97, "band_gap_eV": 0.0, "states_at_fermi_level_per_eV_per_atom": 0.44, "unenhanced_sommerfeld_coefficient_mJ_per_K2_per_mol_of_atoms": 1.03, "density_g_per_cm3": 5.9, "volume_Å3_per_atom": 25.37, "magnetic_order": "none", "formation_energy_with_spin_orbit_eV_per_atom": -1.18, "band_gap_with_spin_orbit_eV": 0.0, "states_at_fermi_level_with_spin_orbit_per_eV_per_atom": 0.44, "dimensions_of_bonding": 3, "is_polar": false, "nearest_neighbours_Å": {"Ca–N": 2.46, "La–N": 2.54, "La–Sn": 3.54}, "neighbours": {"Ca": "2 N at 2.46 Å (180° apart), 8 La at 3.54 Å and 4 Sn at 3.59 Å", "La": "2 N at 2.54 Å (180° apart), 4 Ca at 3.54 Å, 4 Sn at 3.54 Å and 4 La at 3.59 Å", "Sn": "8 La at 3.54 Å and 4 Ca at 3.59 Å [cuboctahedron]", "N": "2 Ca at 2.46 Å and 4 La at 2.54 Å [NCa₂La₄ octahedron]"}, "lowest_mixture_of_other_formulas": [{"formula": "La3SnN", "space_group": "Pm-3m", "share_of_atoms": 0.5, "formation_energy_eV_per_atom": -1.186, "structure_is_from": "the Materials Project"}, {"formula": "Ca2LaSnN", "space_group": "P4/mmm", "share_of_atoms": 0.5, "formation_energy_eV_per_atom": -1.193, "structure_is_from": "OQMD"}], "energy_above_that_mixture_meV_per_atom": 11}, "structure": {"cell": {"a": 5.077, "c": 4.921}, "sites": [["Ca", "1a", 0, 0, 0], ["La", "2e", 0, 0.5, 0.5], ["Sn", "1c", 0.5, 0.5, 0], ["N", "1b", 0, 0, 0.5]], "relaxed_in": "r²SCAN+rVV10", "before_relaxation": {"source": "a calculated one from the Alexandria database", "space_group": "P4/mmm", "cell": {"a": 5.096, "c": 4.967}, "sites": [["Ca", "1a", 0, 0, 0], ["La", "2e", 0, 0.5, 0.5], ["Sn", "1c", 0.5, 0.5, 0], ["N", "1b", 0, 0, 0.5]]}}, "notes_on_the_results": {"notes": ["The formation energy is relative to fcc Ca, double hcp La, grey Sn and N₂ molecules.", "The relaxed crystal is itself among the listed phases, one from Alexandria.", "No lower state came from starting with parallel spins."]}, "run_times": {"relaxation_and_ground_state": ["The learned potential PET-MAD, first guess at the structure, which DFT may not use (5 atoms): 14 s on 4 vCPUs (AMD EPYC).", "r²SCAN+rVV10 single point, 5 runs (5 atoms): from 10 s (250 k-points, light settings) to 21 s (5×5×5 k-mesh, spin-polarised) on 4 vCPUs (AMD EPYC), summing to 75 s.", "r²SCAN+rVV10 relaxation (5 atoms, 288 k-points, 4 steps): 16 s on 4 vCPUs (AMD EPYC).", "r²SCAN+rVV10 single point with band energies (5 atoms, 360 k-points, bands at 165 k-points): 19 s on 4 vCPUs (AMD EPYC).", "r²SCAN+rVV10 single point with density of states (5 atoms, 128 k-points, 1,024-point k-mesh for the density of states): 11 s on 4 vCPUs (AMD EPYC).", "r²SCAN+rVV10+SOC single point with density of states (5 atoms, 128 k-points, 1,024-point k-mesh for the density of states): 15 s on 16 vCPUs (AMD EPYC).", "Together these used 13 vCPU-minutes."]}}